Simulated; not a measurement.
{"material": "amorphous Hf₃₂Zr₂₇Sr₂₃Al₁₈ oxide", "family": "amorphous high-κ oxides", "design": {"base": "Hf", "second": "Al", "second_percent": 18, "third": "Zr", "third_percent": 27, "fourth": "Sr", "fourth_percent": 23, "nitrogen": 0}, "nominal_atomic_percent": {"Al": 6.72, "Hf": 11.94, "O": 62.69, "Sr": 8.58, "Zr": 10.07}, "method": "One cell of this glass, which learned potentials quenched from the melt and DFT then relaxed. One cell's values scatter about the glass's. Springs kept the hot anions from pairing. So fast a quench leaves more disorder than a real glass has, and the composition may really crystallise or unmix. VASP then calculated the cells in r²SCAN+rVV10 at one k-point, without spin. A cell counts as relaxed if no force is over 0.15 eV/Å. A learned potential proposes how the ions follow a strain or a field, and directions in which it slides are pinned. That can leave one cell's modulus a fifth too high. The moduli are Voigt's averages, an upper bound. Neighbours are counted within 1.32 times the cation's usual distance to its three nearest anions, and their means are over the cations. The mean bond length averages each kind of bond's median. The formation energy is from the elements' crystals and molecules, whose runs had their own cutoff and k-meshes, with no correction. The electrons' responses are plain r²SCAN's. The spectrum is of independent electrons on a finer mesh, with the empty bands raised by HSE06's shift. Tauc's line is fitted where α is 30,000 to 200,000 per cm, and no gap is given where it ends well below the cells' lowest transitions. The index is at 633 nm, from ε∞ in a finite field, with that spectrum's dispersion.", "check_against_measurements": {"summary": "Against measurements on dense films and bulk glasses of oxides and oxynitrides, this method's mean error, and its root-mean-square error in a change, were: density 1% low and 5% (45 cases); Young's modulus 18% low and 21% (29 cases); index 1% high and 3% (34 cases); dielectric constant κ 3% low and 37% (76 cases); Tauc gap 13% low and 23% (31 cases, and 1 with no value). Over amorphous materials of all sorts, they were 1% high and 2% for 50 bond lengths, and 1% high and 13% for 53 coordination numbers. No formation energy or thermal conductivity was compared.", "properties": {"density": {"bar": "met", "least_change_taken_as_resolved": "12%"}, "Young's modulus": {"bar": "missed, with an error in a change of 21% (23% among films), against a bar of 11% and 64% for predicting no change", "least_change_taken_as_resolved": "26%"}, "refractive index": {"bar": "missed, with an error in a change of 4.1% among films, against a bar of 3.5% and 19% for predicting no change", "least_change_taken_as_resolved": "7%"}, "dielectric constant κ": {"bar": "missed, with an error in a change of 37% (45% among films), against a bar of 15% and 90% for predicting no change", "least_change_taken_as_resolved": "57%"}, "Tauc gap": {"bar": "missed, with an error in a change of 23%, against a bar of 9% and 39% for predicting no change", "least_change_taken_as_resolved": "26%"}, "mean bond length": {"bar": "missed, with an error in a change of 2.7% among films, against a bar of 2% and 22% for predicting no change", "least_change_taken_as_resolved": "4%"}, "mean coordination number": {"bar": "missed, with an error in a change of 13% (15% among films), against a bar of 10% and 69% for predicting no change", "least_change_taken_as_resolved": "17%"}}}, "atoms_in_the_cell": {"Al": 6, "Hf": 12, "O": 62, "Sr": 9, "Zr": 10}, "density_g_per_cm3": 5.89, "youngs_modulus_gpa": 79.227, "mean_coordination": 5.946, "mean_bond_length_angstrom": 2.202, "formation_energy_ev_per_atom": -3.511, "static_dielectric_constant": 15.206, "refractive_index": 1.926, "tauc_gap_ev": 5.278, "bulk_modulus_gpa": 71.435, "shear_modulus_gpa": 30.121, "electronic_dielectric_constant": 3.606, "hse06_gap_between_levels_at_gamma_ev": 5.029, "failures": [], "structure_from_the_learned_potential": {"cubic_cell_side_angstrom": 11.256, "positions_angstrom": {"Al": [[3.415, 0.49, 6.945], [5.7, 3.783, 3.035], [5.732, 3.095, 0.209], [4.26, 5.781, 0.843], [5.799, 5.826, 10.249], [10.528, 9.254, 7.328]], "Hf": [[8.57, 3.14, 2.2], [2.914, 5.847, 3.934], [8.462, 3.051, 10.284], [9.914, 3.606, 7.304], [1.124, 6.84, 1.377], [5.604, 1.348, 9.076], [5.307, 6.594, 7.035], [11.117, 1.061, 11.011], [6.053, 0.72, 2.917], [7.66, 6.041, 4.808], [6.873, 3.025, 6.22], [10.901, 8.18, 4.163]], "O": [[10.798, 6.57, 0.021], [4.071, 5.457, 10.387], [6.742, 10.622, 4.233], [10.987, 7.949, 6.258], [10.234, 3.808, 3.167], [8.656, 4.075, 5.782], [10.755, 5.414, 6.847], [6.639, 4.274, 10.414], [1.449, 9.166, 4.273], [1.818, 1.152, 4.344], [1.477, 4.949, 0.737], [1.865, 10.883, 6.952], [0.685, 2.838, 10.393], [10.722, 1.807, 7.632], [1.703, 5.475, 5.525], [2.112, 8.261, 7.339], [10.911, 8.197, 2.068], [2.907, 2.116, 6.491], [6.186, 4.943, 5.998], [4.118, 0.16, 8.507], [9.628, 6.421, 4.324], [5.937, 10.632, 1.536], [4.648, 8.439, 6.904], [7.017, 0.007, 8.638], [3.231, 6.63, 1.993], [6.868, 1.8, 10.668], [4.148, 10.804, 5.65], [1.297, 5.365, 8.971], [0.076, 3.123, 5.557], [4.324, 4.436, 4.005], [3.492, 5.809, 7.346], [11.124, 8.917, 8.986], [9.712, 4.403, 9.23], [4.763, 4.187, 1.435], [1.992, 3.631, 3.472], [6.463, 2.568, 1.825], [9.366, 2.045, 0.668], [10.577, 0.904, 4.341], [7.318, 4.499, 3.271], [8.796, 9.548, 7.742], [1.583, 8.446, 0.266], [7.208, 7.313, 6.308], [5.808, 6.697, 0.582], [7.019, 7.169, 3.399], [7.985, 1.045, 6.097], [0.659, 1.464, 1.646], [8.132, 2.714, 8.08], [4.089, 1.465, 2.836], [10.367, 10.512, 0.514], [3.759, 7.507, 4.581], [0.892, 6.328, 3.395], [9.447, 1.025, 9.733], [5.795, 2.443, 4.529], [4.417, 2.407, 10.461], [8.756, 4.395, 0.628], [9.427, 9.425, 4.152], [1.553, 0.113, 10.784], [8.174, 1.197, 2.989], [5.454, 2.604, 7.582], [10.435, 10.831, 6.519], [6.256, 6.584, 8.782], [8.694, 8.342, 10.801]], "Sr": [[6.448, 9.847, 6.554], [2.381, 9.684, 9.366], [8.567, 7.203, 8.444], [8.342, 6.663, 1.389], [1.297, 10.36, 1.984], [3.26, 3.808, 8.632], [5.351, 8.459, 2.588], [2.646, 2.695, 0.842], [7.905, 10.83, 0.015]], "Zr": [[0.587, 1.008, 6.1], [11.045, 5.012, 4.789], [0.173, 4.766, 10.443], [10.623, 8.708, 10.957], [2.98, 9.113, 5.739], [3.437, 2.449, 4.461], [1.427, 6.427, 7.275], [8.754, 11.235, 4.488], [8.917, 0.451, 7.88], [0.395, 2.314, 3.369]]}}, "structure_relaxed_by_dft": {"cubic_cell_side_angstrom": 11.21, "positions_angstrom": {"Al": [[3.415, 0.517, 6.934], [5.677, 3.759, 3.037], [5.72, 3.088, 0.204], [4.207, 5.74, 0.849], [5.723, 5.799, 10.173], [10.506, 9.199, 7.306]], "Hf": [[8.522, 3.145, 2.177], [2.893, 5.793, 3.966], [8.409, 3.059, 10.226], [9.88, 3.59, 7.273], [1.134, 6.799, 1.395], [5.582, 1.344, 9.05], [5.226, 6.608, 6.957], [11.106, 1.077, 10.929], [6.031, 0.707, 2.857], [7.607, 6.027, 4.794], [6.847, 3.019, 6.185], [10.874, 8.141, 4.137]], "O": [[10.763, 6.507, 0.062], [4.009, 5.387, 10.355], [6.716, 10.579, 4.183], [10.957, 7.906, 6.215], [10.183, 3.805, 3.145], [8.622, 4.089, 5.745], [10.678, 5.41, 6.851], [6.561, 4.238, 10.279], [1.497, 9.093, 4.232], [1.808, 1.132, 4.309], [1.516, 4.897, 0.782], [1.886, 10.833, 6.914], [0.842, 2.805, 10.283], [10.696, 1.798, 7.634], [1.656, 5.462, 5.531], [2.082, 8.258, 7.307], [10.878, 8.187, 2.047], [2.84, 2.124, 6.482], [6.143, 4.927, 5.976], [4.091, 0.167, 8.499], [9.568, 6.424, 4.288], [5.913, 10.571, 1.468], [4.609, 8.484, 6.955], [6.997, 0.003, 8.607], [3.227, 6.604, 2.034], [6.86, 1.78, 10.645], [4.146, 10.838, 5.6], [1.278, 5.39, 8.978], [0.046, 3.115, 5.556], [4.304, 4.388, 4.006], [3.446, 5.798, 7.333], [11.104, 8.82, 8.948], [9.714, 4.348, 9.224], [4.753, 4.163, 1.44], [1.978, 3.625, 3.511], [6.436, 2.556, 1.816], [9.473, 2.185, 0.63], [10.537, 0.913, 4.334], [7.289, 4.474, 3.293], [8.775, 9.496, 7.733], [1.6, 8.395, 0.269], [7.149, 7.323, 6.269], [5.743, 6.669, 0.555], [6.936, 7.145, 3.38], [7.96, 1.052, 6.055], [0.665, 1.466, 1.621], [8.092, 2.726, 8.026], [4.062, 1.421, 2.798], [10.333, 10.482, 0.472], [3.804, 7.406, 4.679], [0.872, 6.304, 3.399], [9.394, 1.038, 9.701], [5.787, 2.406, 4.486], [4.408, 2.386, 10.422], [8.55, 4.415, 0.632], [9.412, 9.406, 4.106], [1.579, 0.089, 10.755], [8.167, 1.162, 2.878], [5.408, 2.547, 7.511], [10.419, 10.777, 6.515], [6.171, 6.576, 8.712], [8.67, 8.293, 10.747]], "Sr": [[6.442, 9.818, 6.517], [2.434, 9.621, 9.351], [8.507, 7.157, 8.417], [8.289, 6.673, 1.407], [1.307, 10.334, 1.977], [3.19, 3.765, 8.604], [5.259, 8.419, 2.561], [2.683, 2.635, 0.856], [7.872, 10.722, 11.156]], "Zr": [[0.597, 1.013, 6.085], [10.965, 4.996, 4.778], [0.21, 4.704, 10.438], [10.609, 8.652, 10.924], [2.981, 9.11, 5.743], [3.44, 2.394, 4.454], [1.381, 6.431, 7.269], [8.716, 11.202, 4.424], [8.891, 0.442, 7.843], [0.392, 2.314, 3.346]]}}, "run_times": ["melt and quench on the learned potential PET-MAD-S 1.6 (with VASP's single points, to correct its pressure), 6 runs (97 to 104 atoms): 5,423 to 7,720 s each on 4 vCPUs (AMD EPYC, Intel Xeon).", "r²SCAN+rVV10 relaxation in VASP, 6 runs (97 to 104 atoms): 352 to 1,618 s each on 16 vCPUs (AMD EPYC).", "r²SCAN response to a field in VASP, 4 runs (97 to 102 atoms): 1,129 to 2,514 s each on 16 vCPUs (AMD EPYC, Intel Xeon).", "r²SCAN+rVV10 force constants in VASP, 4 runs (97 to 102 atoms): 730 to 1,817 s each on 16 vCPUs (AMD EPYC).", "r²SCAN+rVV10 elastic constants in VASP, 6 runs (97 to 104 atoms): 790 to 2,531 s each on 16 vCPUs (AMD EPYC, Intel Xeon).", "HSE06 levels in VASP, 4 runs (97 to 102 atoms): 280 to 547 s each on 16 vCPUs (AMD EPYC, Intel Xeon).", "r²SCAN optical spectrum in VASP, 4 runs (97 to 102 atoms): 620 to 1,124 s each on 16 vCPUs (AMD EPYC, Intel Xeon)."]}